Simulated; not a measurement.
{"formula": "LaTiRh", "space_group": "P4/nmm", "property": "electric field gradients and quadrupole couplings", "method": {"name": "r²SCAN", "program": "dft", "known_error": "In our tests on 74 crystals, 83 quadrupole couplings of various elements lay typically 10% from the measured ones, and within 25% four times in five, though small ones can be far off."}, "notes": ["The gradients are for atoms at rest. Vzz is the tensor's principal value of largest size. A coupling is the size of eQVzz/h, for the isotope's tabulated quadrupole moment Q (Stone, IAEA, INDC(NDS)-0833, 2021)."], "caution": "Some of these results are doubtful; see the notes after them.", "structure": {"origin_choice": 2, "cell": {"a": 4.49, "c": 6.59}, "sites": [["La", "2c", 0.25, 0.25, 0.3729], ["Ti", "2a", 0.75, 0.25, 0], ["Rh", "2c", 0.25, 0.25, 0.8162]], "relaxed_in": "r²SCAN", "starting_structure": "a guess, made by putting other elements into a known structure and scaling its cell"}, "values": {"sites": {"La": {"Vzz_1e21_V_per_m2": 1.35, "asymmetry": 0.0, "Vzz_axis": "along c (towards a neighbouring Rh)", "isotope": "139La", "quadrupole_coupling_size_MHz": 6.75, "highest_NQR_line_MHz": 1.45}, "Ti": {"Vzz_1e21_V_per_m2": 3.39, "asymmetry": 0.0, "isotope": "49Ti", "quadrupole_coupling_size_MHz": 20.2, "highest_NQR_line_MHz": 4.33}, "Rh": {"Vzz_1e21_V_per_m2": 3.68, "asymmetry": 0.0}}}, "ground_state": {"method": "r²SCAN", "program": "dft", "energy_above_hull_meV_per_atom": 57, "magnetic_order": "none"}, "notes_on_the_results": {"notes": ["At Ti and Rh, a coarser mesh of k-points may change the gradient by up to a quarter, or by 0.04 × 10²¹ V/m² where it is small."]}, "run_times": {"this_property": ["r²SCAN single point with electric field gradients (6 atoms, 2,916 k-points): 13 s on 16 vCPUs (AMD EPYC).", "r²SCAN single point with electric field gradients (6 atoms, 1,372 k-points): 26 s on 4 vCPUs (AMD EPYC).", "Together these used 5.2 vCPU-minutes."]}}